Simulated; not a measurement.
{"formula": "CaW2Si2C", "space_group": "P4/mmm", "property": "electric field gradients and quadrupole couplings", "method": {"name": "r²SCAN", "program": "dft", "known_error": "In our tests on 74 crystals, 83 quadrupole couplings of various elements lay typically 10% from the measured ones, and within 25% four times in five, though small ones can be far off."}, "notes": ["The gradients are for atoms at rest. Vzz is the tensor's principal value of largest size. A coupling is the size of eQVzz/h, for the isotope's tabulated quadrupole moment Q (Stone, IAEA, INDC(NDS)-0833, 2021).", "Spin–orbit coupling is left out, which can move the gradients at and beside W. In our tests it moved some heavy elements' by next to nothing, and Bi's in Bi₂Se₃ by over half.", "We haven't compared a gradient at W with measurement, so the known error doesn't cover it."], "caution": "Some of these results are doubtful; see the notes after them.", "values": {"sites": {"Ca": {"Vzz_1e21_V_per_m2": -2.31, "asymmetry": 0.0, "Vzz_axis": "along c (towards a neighbouring C)", "isotope": "43Ca", "quadrupole_coupling_size_MHz": 2.28, "highest_NQR_line_MHz": 0.488}, "W": {"Vzz_1e21_V_per_m2": 45.8, "asymmetry": 0.6}, "Si": {"Vzz_1e21_V_per_m2": 0.1, "asymmetry": 0.0}, "C": {"Vzz_1e21_V_per_m2": 2.95, "asymmetry": 0.0}}}, "structure": {"cell": {"a": 4.185, "c": 5.438}, "sites": [["Ca", "1a", 0, 0, 0], ["W", "2e", 0, 0.5, 0.5], ["Si", "2h", 0.5, 0.5, 0.2194], ["C", "1b", 0, 0, 0.5]], "relaxed_in": "r²SCAN", "starting_structure": "a calculated one from the Alexandria database"}, "ground_state": {"method": "r²SCAN", "program": "dft", "energy_above_hull_meV_per_atom": 87, "magnetic_order": "none"}, "notes_on_the_results": {"notes": ["At W, Si and C, a coarser mesh of k-points may change the gradient by up to a quarter, or by 0.04 × 10²¹ V/m² where it is small."]}, "run_times": {"this_property": ["r²SCAN single point with electric field gradients (6 atoms, 4,000 k-points): 4 s on 16 vCPUs (AMD EPYC).", "r²SCAN single point with electric field gradients (6 atoms, 1,936 k-points): 20 s on 4 vCPUs (Intel Xeon).", "Together these used 2.4 vCPU-minutes."]}}